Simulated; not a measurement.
{"formula": "C10H8F3NO", "space_group": "P-1", "property": "Bader charges", "method": {"name": "r²SCAN+rVV10, with Bader's analysis of the density", "program": "our DFT code", "known_error": "In our tests on over 100 crystals, our DFT code's and VASP's mean charges of an element differed by 0.01 e in the median, and by about 0.3 e at most, in perchlorates, where our DFT code's match a calculation with all the electrons."}, "notes": ["Sites are numbered by element in the order of the structure's list, and are given only where an element's atoms differ by 0.05 e or more.", "A Bader charge is not an oxidation state: in a salt it's usually smaller, and in an alloy it also counts how the atoms share the space.", "Our own script averages the atoms' charges, and gives any maximum of the density on a bond between two like atoms of a non-metal or metalloid to those atoms.", "The remaining notes are on the crystal's structure and ground state.", "In a crystal of molecules, the gap in r²SCAN+rVV10 was typically 35 to 45% narrower than by G₀W₀ in our tests."], "structure": {"cell": {"a": 6.415, "b": 7.39, "c": 9.689, "alpha": 73.28, "beta": 77.42, "gamma": 82.39}, "sites": [["C", "2i", 0.0488, 0.2257, 0.4882], ["C", "2i", 0.0894, 0.8057, 0.2156], ["C", "2i", 0.1145, 0.6478, 0.7211], ["C", "2i", 0.1145, 0.1209, 0.7327], ["C", "2i", 0.156, 0.7004, 0.4613], ["C", "2i", 0.1867, 0.1343, 0.5839], ["C", "2i", 0.226, 0.7161, 0.313], ["C", "2i", 0.2697, 0.6087, 0.5865], ["C", "2i", 0.2711, 0.2214, 0.2502], ["C", "2i", 0.2804, 0.2845, 0.0819], ["H", "2i", 0.0764, 0.5184, 0.8072], ["H", "2i", 0.143, 0.8189, 0.0995], ["H", "2i", 0.1785, 0.7442, 0.7649], ["H", "2i", 0.2211, 0.0506, 0.8081], ["H", "2i", 0.3017, 0.4568, 0.598], ["H", "2i", 0.3438, 0.0743, 0.5459], ["H", "2i", 0.3855, 0.6602, 0.2728], ["H", "2i", 0.422, 0.669, 0.5719], ["O", "2i", 0.4355, 0.1488, 0.2941], ["N", "2i", 0.0835, 0.2603, 0.334], ["F", "2i", 0.1176, 0.232, 0.0387], ["F", "2i", 0.2787, 0.4751, 0.0316], ["F", "2i", 0.4611, 0.2114, 0.0143]], "relaxed_in": "r²SCAN+rVV10", "starting_structure": "a measured one from the Crystallography Open Database"}, "values": {"mean_charges_e": {"C": 0.4, "H": 0.07, "O": -1.2, "N": -1.3, "F": -0.68}, "charges_of_unlike_sites_e": {"C1": 0.31, "C2": -0.04, "C3": 0.3, "C4": -0.04, "C5": -0.01, "C6": -0.01, "C7": -0.02, "C8": 0.01, "C9": 1.6, "C10": 1.88, "H1": 0.06, "H2": 0.06, "H3": 0.08, "H4": 0.07, "H5": 0.04, "H6": 0.11, "H7": 0.05, "H8": 0.06}, "mean_basin_volumes_Å3": {"C": 8.8, "H": 6.2, "O": 17.6, "N": 11.2, "F": 14.9}}, "ground_state": {"method": "r²SCAN+rVV10", "program": "our DFT code", "energy_above_hull_meV_per_atom": 288, "magnetic_order": "none"}, "notes_on_the_results": {"notes": ["The remaining notes are on the crystal's structure and ground state.", "Its volume ends 11% smaller than in the measured structure from which it began. The calculation leaves out thermal and zero-point expansion."]}, "run_times": {"this_property": ["Our DFT code, r²SCAN+rVV10 single point with Bader charges (46 atoms, 100 k-points): 40 s on 16 vCPUs (Intel Xeon)."]}}